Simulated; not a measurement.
{"formula": "TaNb2Se4", "space_group": "C2/m", "property": "magnetic moments under pressure", "method": {"name": "r²SCAN, from cells of slightly less and more volume with the shape and atoms relaxed, at 0 K", "program": "dft", "known_error": "In our tests of r²SCAN on three strongly magnetic metals, the net moment's fall with pressure was within 12% of the measured one in two of them, but three times too small in YFe₂, and in 29 crystals whose d ln m/d ln V was 1 or more, another meta-GGA found no magnetic order in half, and typically differed by a factor of two in the rest."}, "notes": ["The values leave out spin–orbit coupling.", "The remaining notes are on the crystal's structure and ground state.", "The magnetic orders were compared without spin–orbit coupling, which is strong on Ta, and can change which is lowest."], "caution": "The crystal's structure or ground state is in some doubt; see the notes after the results.", "structure": {"cell": {"a": 14.095, "b": 3.442, "c": 6.396, "beta": 114.59}, "sites": [["Ta", "2a", 0, 0, 0], ["Nb", "4i", 0.2573, 0, 0.33], ["Se", "4i", 0.1017, 0, 0.4435], ["Se", "4i", 0.3635, 0, 0.0273]], "relaxed_in": "r²SCAN", "starting_structure": "a calculated one from the Alexandria database"}, "values": {"log_moment_slope_with_log_volume": 4.32, "hydrostatic_bulk_modulus_GPa": 92.8}, "ground_state": {"method": "r²SCAN", "program": "dft", "energy_above_hull_meV_per_atom": 79, "magnetic_order": "antiferromagnetic"}, "notes_on_the_results": {"notes": ["With 2% less and more volume (steps of 0.02 in ln V), and the shape and atoms relaxed, in the same magnetic order, the pressure changes by +1.97 and −1.74 GPa, which is a bulk modulus of 92.8 GPa. Each 1% of volume changes a by 0.37%, b by 0.33% and c by 0.39%, and the angles too.", "The integral of the spin density's size, which is 0.14 μB per atom, changes by −9.07% when squeezed and by +8.21% when stretched, so d ln m/d ln V is 4.32.", "The remaining notes are on the crystal's structure and ground state.", "DFT often gives a metal weak moments that the real one lacks, so this one's may not be real."]}, "run_times": {"this_property": ["r²SCAN relaxation in a fixed cell, 9 runs (14 atoms, 7×7×7 k-mesh, spin-polarised): from 68 s (5 steps) to 4.1 min (4 steps) on 16 vCPUs, summing to 19 min."]}}